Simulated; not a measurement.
{"formula": "AuAl5Te8", "space_group": "P-42m", "property": "refractive index and optical absorption", "method": {"name": "r²SCAN+rVV10 by independent particles, moved to HSE06's gap, without excitons, local fields, phonons or spin–orbit coupling", "program": "dft", "known_error": "In our tests on 54 crystals with direct gaps over 1.2 eV, it missed the refractive index measured below the gap by 3% on average, while Abbe numbers were about a quarter too high, and absorption near the edge was often only half the measured."}, "notes": ["If p, d or f levels of Au and Te form a band edge, spin–orbit coupling mixes them, which can brighten a weak or forbidden transition, though not one that parity forbids, and can shrink the spread between polarisations.", "The onsets share the error of HSE06's gap. In our tests on 150 semiconductors to which it gave 1 to 4 eV, HSE06 missed the measured gap by 0.3 eV on average, and was up to about 1 eV too narrow in ionic ones.", "The remaining notes are on the crystal's structure and ground state.", "Without spin–orbit coupling, a narrow gap in r²SCAN+rVV10 of a compound of Sb, Te, Hg or Tl can be too wide as well as too narrow."], "caution": "Some of these results are doubtful; see the notes after them.", "structure": {"cell": {"a": 5.936, "c": 12.207}, "sites": [["Au", "1a", 0, 0, 0], ["Al", "1b", 0.5, 0.5, 0.5], ["Al", "4m", 0, 0.5, 0.2493], ["Te", "4n", 0.2324, 0.2324, 0.3861], ["Te", "4n", 0.2703, 0.2703, 0.8759]], "relaxed_in": "r²SCAN+rVV10", "starting_structure": "a guess, made by putting other elements into a structure that a learned potential had relaxed, and scaling its cell"}, "values": {"refractive_index_at_long_wavelengths": 2.84, "electronic_permittivity": 8.08, "refractive_index_at_589_nm": 3.23, "refractive_index_at_589_nm_by_polarisation": {"across c": 3.18, "along c": 3.32}, "birefringence_at_long_wavelengths": 0.059, "birefringence_at_589_nm": 0.133, "abbe_number": null, "onset_of_direct_absorption_at_1_per_μm_eV": 1.81, "onset_above_band_gap_eV": 0.29, "onset_of_direct_absorption_at_10_per_μm_eV": 2.83, "direct_absorption_at_589_nm_per_μm": 3.3, "efficiency_of_an_ideal_solar_cell_0.5_μm_thick_by_direct_absorption_percent": 22.1}, "ground_state": {"method": "r²SCAN+rVV10", "program": "dft", "energy_above_hull_meV_per_atom": 17, "magnetic_order": "none"}, "notes_on_the_results": {"notes": ["Every transition is moved up by 0.33 eV, which makes the least direct gap 1.60 eV, as in HSE06. The band gap in HSE06 is 1.52 eV, and without phonons nothing is absorbed between the two.", "The transition across r²SCAN+rVV10's least direct gap, at M, is weak: its Kane energy 2|p|²/m is 0.03 eV, as a mean over polarisations (0.00 across c and 0.09 along c). Several states lie at each end, and the Kane energy is summed over those at one end. The first transition at that point whose mean Kane energy is 1 eV or more lies 0.77 eV higher.", "Some polarisation reaches 1 per μm at 1.78 eV, and at 1.89 eV all of them do, a spread of 0.11 eV. By axis, it is first reached at 1.78 eV across c and 1.89 eV along c.", "Up to 9 eV, the mean ε₂, smoothed by 0.1 eV, has a peak of 14 at 5.5 eV.", "Light of 589 nm lies above the direct gap, so the index there is the real part of a complex one, which we haven't tested and which can change fast with the wavelength. The mean index rises by 0.1810 from 656 to 486 nm, for an Abbe number of 12.3, which doesn't count, since the crystal absorbs at or near those wavelengths.", "Sunlight (AM1.5G) offers 28.4 mA/cm² above the band gap of 1.52 eV, of which a film 500 nm thick on a mirror, with no reflection at its front, absorbs 19.8 by direct transitions. With only the radiative loss of a perfect absorber with that gap, a film's efficiency would be 22.1%.", "Spin–orbit coupling, which is left out, narrows the least direct gap by 0.05 eV, and may move the onsets by as much."]}, "run_times": {"this_property": ["HSE06 single point with band energies (14 atoms, 75 k-points, bands at 3 k-points): 62 s on 16 vCPUs (AMD EPYC).", "r²SCAN+rVV10 single point with independent-particle optics, 2 runs (14 atoms, 75 k-points): 48 s (1 k-point for the optics, 23 empty bands) and 8.9 min (76 empty bands, k·p interpolation between the k-points) on 4 vCPUs (AMD EPYC).", "Together these used 55 vCPU-minutes."]}}